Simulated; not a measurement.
{"formula": "BN", "crystal": "cubic BN", "space_group": "F-43m", "property": "how much a point defect lowers the lattice thermal conductivity", "of": {"defect": "W on B's site", "site": "4a (0, 0, 0)", "charge": 1, "unpaired_electrons": 2, "guest's_distance_from_that_site_in_r²SCAN_Å": 0.0, "masses_amu": {"W": 183.8, "B": 10.8}, "1e20_per_cm3_as_percent_of_the_atoms": 0.059}, "series": ["Defects on B's site in cubic BN, at a charge of +1, as scatterers of heat", "W on B's site in cubic BN, at each charge, as a scatterer of heat", "W on B's site in different crystals, at a charge of +1, as a scatterer of heat"], "method": {"programs": "VASP 6.6.1 for the forces, phono3py 4.13 for three-phonon scattering and the Boltzmann equation, FourPhonon 1.3 for four-phonon scattering, and our own scripts for the sum over the three lowest branches, isotope scattering (by Tamura's formula), relaxations, force constants and T-matrix", "steps": ["The defect's spin and starting structure were taken from a separate search of ours in VASP, among several structures. By that search's energies in r²SCAN, set against HSE06's band edges, this is its stable charge for Fermi levels from 1.39 to 4.42 eV above the valence-band top, in a gap of 5.79 eV.", "It was relaxed in r²SCAN in supercells of 64 and 216 sites, and from r²SCAN's structure in HSE06 and in PBEsol in 64, each at that method's own lattice constants, in a uniform background charge, with its spin held. Since one k-point can distort a defect in the small supercell, r²SCAN relaxed it there with 4 symmetric ones, and the force that one alone then leaves was taken out of the other two methods' relaxations. Its distances and stretching constants are given for the large supercell in r²SCAN, and for the small one in the other two. ", "In each of those, force constants were calculated for the guest and its first neighbours, and for any far-moved or spin-bearing atoms and their neighbours, by moves of ±0.02 Å, with symmetry used for equivalent atoms. In r²SCAN's small supercell that was done for the nearest 17 atoms, out to about the second neighbours, and every method takes the outer ones' part from there. HSE06 and PBEsol take the change from the small supercell to the large one from r²SCAN. Further out, to about 7 Å, the change in the force constants comes from the defect's strain and the pure crystal's third-order constants.", "Each phonon's rate of scattering is the T-matrix's, which holds to all orders for one defect in an endless crystal (after Mingo and others, 2010). It's averaged over the defect's orientations, multiplied by the concentration, and added to the phonon's other rates. A rate that is given for a frequency is a weighted mean over the phonons within about 12% of it, each scaled to it as the fourth power (or within about 20% and as the square, for the pure crystal's). So near a sharp resonance it can be far from the rate at that very frequency. Mass and bonds interfere, so their separate parts don't add up to the whole. A resonance here is a frequency at which one scattering channel's phase shift rises through an odd multiple of π/2, where that channel scatters as strongly as it can. It may be sharp or very broad, and is counted only if the shift goes on by at least 0.1π before it falls back. The shifts are found with the crystal's spectrum smoothed over about 0.2% of its highest frequency, so a resonance that needs a sharper feature of that spectrum, such as a flat band's edge, isn't counted. In 200 tests on coarser grids of frequencies and wavevectors, 96% gave the same result within 3%. In the others the lowest resonance moved by up to 60%, or was found on only one grid.", "The pure crystal was relaxed in each method, at 0 K and with no thermal expansion. HSE06's was relaxed in r²SCAN with the hybrid's change in the forces and stress added, as found in a supercell of 64 atoms.", "Its harmonic force constants come from moving each atom by ±0.02 Å, in r²SCAN in a supercell of 216 atoms. HSE06's and PBEsol's are those, plus the method's own difference from r²SCAN in 64 atoms. Each supercell has one k-point, away from Γ, and a cutoff of 420 eV. The dipoles' long-range part has VASP's Born charges in PBEsol, and the electronic permittivity in r²SCAN from our DFT code. It's multiplied by 0.97 in HSE06 and 0.83 in PBEsol, as fitted to their distant force constants.", "Its third- and fourth-order constants were fitted to the forces in small, randomly shaken supercells, in r²SCAN and in PBEsol. HSE06 has no fit of its own. It takes r²SCAN's, with the third order multiplied by 1.06, the ratio of the two methods' cubic forces in one shaken supercell.", "The conductivity is the lattice's alone, with three-phonon, four-phonon and natural isotope scattering, and is a mean over directions unless one is named. Relaxation times were summed over a mesh of 29,791 wavevectors, except in the three lowest branches, which our own script summed over 6,000 distinct ones that crowd towards Γ. There the three- and four-phonon rates are interpolated, with the three-phonon ones near Γ calculated on meshes two and four times as fine. For longer waves than were calculated, both are taken to fall as the square of the frequency. What the full solution of the Boltzmann equation adds to the relaxation times' result was taken from a mesh of 9,261 wavevectors, and the tunnelling between branches was added."], "known_error": "This method missed our pass mark against measurements at 300 K. For 11 impurities that give few free carriers, r²SCAN's added thermal resistivity is typically off by a factor of 1.6, either way, where the mark was 1.5. The worst three are off by 2.5 to 3, and the conductivity itself typically by 22%. Of 21 pairs of their samples that differ clearly, 15 are in the right order. A twelfth impurity gave no result. It's much worse for dopants that give free carriers. For five in Si, 3C-SiC and GaN, the measured added resistivity is typically four times r²SCAN's, and can be far more, probably because the carriers' own scattering is left out. So these values aren't those of a crystal with that many free carriers. The change in the force constants is cut off beyond the nearest atoms, in every method alike. Against r²SCAN's own forces for a frozen sound wave, on ten dopants, that put the bonds' part of the scattering off by about 10% in the middle of the acoustic band, and by a typical factor of 1.5 (2.7 at worst) at the lowest frequencies tested, either way. Against published calculations of 12 defects, r²SCAN's added resistivity is within 40% for nine. For three shallow dopants it's about two to four times smaller than theirs, which we haven't explained."}, "results": {"r²SCAN": {"mean_conductivity_at_300_K_without_free_carriers_W_per_m_K": {"pure": 788, "1e17 per cm³": 779, "1e18 per cm³": 746, "1e19 per cm³": 613, "1e20 per cm³": 278, "1e21 per cm³": 60.3}, "defects_per_cm3_that_lower_it_by": {"a tenth": 2.8e+18, "half": 4.8e+19}, "with_1e20_defects_per_cm3": {"fall_at_300_K_percent": 65, "added_thermal_resistivity_at_300_K_m_K_per_kW": 2.3, "conductivity_at_300_K_with_part_of_the_scattering_W_per_m_K": {"the change of mass alone": 313, "the change of the bonds alone": 332}, "other_conductivities_W_per_m_K": {"at 200 K": {"pure": 1530, "with_defects": 292}, "at 400 K": {"pure": 588, "with_defects": 269}, "at 600 K": {"pure": 414, "with_defects": 238}, "with boundaries that limit free paths to 20 nm, at 300 K": {"pure": 67.5, "with_defects": 55.8}, "with boundaries that limit free paths to 100 nm, at 300 K": {"pure": 216, "with_defects": 135}, "with boundaries that limit free paths to 1000 nm, at 300 K": {"pure": 535, "with_defects": 221}}, "below_which_half_of_the_heat_is_carried_by_relaxation_times_at_300_K": {"frequency_THz": {"pure": 11}, "free_path_nm": {"pure": 270}}, "mean_scattering_rates_of_phonons_at_300_K_per_ns": {"3 THz": {"by_the_defects": 56, "by_their_mass_alone": 9.4, "by_their_bonds_alone": 0.51, "in_the_pure_crystal": 5.4}, "4 THz": {"by_the_defects": 1000, "by_their_mass_alone": 83, "by_their_bonds_alone": 1.8, "in_the_pure_crystal": 9.0}, "6 THz": {"by_the_defects": 48, "by_their_mass_alone": 550, "by_their_bonds_alone": 14, "in_the_pure_crystal": 19}, "8 THz": {"by_the_defects": 46, "by_their_mass_alone": 110, "by_their_bonds_alone": 99, "in_the_pure_crystal": 27}, "12 THz": {"by_the_defects": 82, "by_their_mass_alone": 54, "by_their_bonds_alone": 220, "in_the_pure_crystal": 39}, "16 THz": {"by_the_defects": 120, "by_their_mass_alone": 54, "by_their_bonds_alone": 130, "in_the_pure_crystal": 69}}}, "lowest_resonance": {"frequency_THz": 3.7}, "the_guest's_neighbours": [{"to": "4 N", "distance_Å": 1.88, "stretching_constant_eV_per_Å2": 30.0}], "B's_neighbours_in_the_pure_crystal": [{"to": "4 N", "distance_Å": 1.56, "stretching_constant_eV_per_Å2": 9.3}], "principal_stiffnesses_against_moving_that_atom_alone_eV_per_Å2": {"W": [44.1, 44.1, 44.1], "B in the pure crystal": [33.1, 33.1, 33.1]}}, "HSE06": {"mean_conductivity_at_300_K_without_free_carriers_W_per_m_K": {"pure": 879, "1e17 per cm³": 869, "1e18 per cm³": 835, "1e19 per cm³": 682, "1e20 per cm³": 303, "1e21 per cm³": 65.5}, "defects_per_cm3_that_lower_it_by": {"a tenth": 2.9e+18, "half": 4.6e+19}, "with_1e20_defects_per_cm3": {"fall_at_300_K_percent": 65, "added_thermal_resistivity_at_300_K_m_K_per_kW": 2.2, "conductivity_at_300_K_with_part_of_the_scattering_W_per_m_K": {"the change of mass alone": 331, "the change of the bonds alone": 351}, "other_conductivities_W_per_m_K": {"at 200 K": {"pure": 1720, "with_defects": 318}, "at 400 K": {"pure": 651, "with_defects": 294}, "at 600 K": {"pure": 460, "with_defects": 262}, "with boundaries that limit free paths to 20 nm, at 300 K": {"pure": 69.4, "with_defects": 57.5}, "with boundaries that limit free paths to 100 nm, at 300 K": {"pure": 226, "with_defects": 141}, "with boundaries that limit free paths to 1000 nm, at 300 K": {"pure": 579, "with_defects": 237}}, "below_which_half_of_the_heat_is_carried_by_relaxation_times_at_300_K": {"frequency_THz": {"pure": 11}, "free_path_nm": {"pure": 310}}, "mean_scattering_rates_of_phonons_at_300_K_per_ns": {"3 THz": {"by_the_defects": 130, "by_their_mass_alone": 8.7, "by_their_bonds_alone": 0.61, "in_the_pure_crystal": 4.7}, "4 THz": {"by_the_defects": 270, "by_their_mass_alone": 71, "by_their_bonds_alone": 2.2, "in_the_pure_crystal": 8.4}, "6 THz": {"by_the_defects": 38, "by_their_mass_alone": 660, "by_their_bonds_alone": 19, "in_the_pure_crystal": 16}, "8 THz": {"by_the_defects": 42, "by_their_mass_alone": 120, "by_their_bonds_alone": 180, "in_the_pure_crystal": 23}, "12 THz": {"by_the_defects": 82, "by_their_mass_alone": 57, "by_their_bonds_alone": 180, "in_the_pure_crystal": 35}, "16 THz": {"by_the_defects": 120, "by_their_mass_alone": 55, "by_their_bonds_alone": 130, "in_the_pure_crystal": 65}}}, "lowest_resonance": {"frequency_THz": 3.5}, "the_guest's_neighbours": [{"to": "4 N", "distance_Å": 1.86, "stretching_constant_eV_per_Å2": 31.8}], "B's_neighbours_in_the_pure_crystal": [{"to": "4 N", "distance_Å": 1.56, "stretching_constant_eV_per_Å2": 10.5}], "principal_stiffnesses_against_moving_that_atom_alone_eV_per_Å2": {"W": [43.9, 43.9, 43.9], "B in the pure crystal": [34.8, 34.8, 34.8]}}, "PBEsol": {"mean_conductivity_at_300_K_without_free_carriers_W_per_m_K": {"pure": 844, "1e17 per cm³": 836, "1e18 per cm³": 805, "1e19 per cm³": 662, "1e20 per cm³": 297, "1e21 per cm³": 64.3}, "defects_per_cm3_that_lower_it_by": {"a tenth": 3.1e+18, "half": 4.8e+19}, "with_1e20_defects_per_cm3": {"fall_at_300_K_percent": 65, "added_thermal_resistivity_at_300_K_m_K_per_kW": 2.2, "conductivity_at_300_K_with_part_of_the_scattering_W_per_m_K": {"the change of mass alone": 324, "the change of the bonds alone": 334}, "other_conductivities_W_per_m_K": {"at 200 K": {"pure": 1640, "with_defects": 314}, "at 400 K": {"pure": 626, "with_defects": 285}, "at 600 K": {"pure": 436, "with_defects": 250}, "with boundaries that limit free paths to 20 nm, at 300 K": {"pure": 69.5, "with_defects": 57.4}, "with boundaries that limit free paths to 100 nm, at 300 K": {"pure": 225, "with_defects": 140}, "with boundaries that limit free paths to 1000 nm, at 300 K": {"pure": 566, "with_defects": 234}}, "below_which_half_of_the_heat_is_carried_by_relaxation_times_at_300_K": {"frequency_THz": {"pure": 11}, "free_path_nm": {"pure": 290}}, "mean_scattering_rates_of_phonons_at_300_K_per_ns": {"3 THz": {"by_the_defects": 750, "by_their_mass_alone": 10, "by_their_bonds_alone": 0.73, "in_the_pure_crystal": 5.2}, "4 THz": {"by_the_defects": 98, "by_their_mass_alone": 93, "by_their_bonds_alone": 2.7, "in_the_pure_crystal": 9.2}, "6 THz": {"by_the_defects": 32, "by_their_mass_alone": 480, "by_their_bonds_alone": 27, "in_the_pure_crystal": 17}, "8 THz": {"by_the_defects": 40, "by_their_mass_alone": 110, "by_their_bonds_alone": 320, "in_the_pure_crystal": 23}, "12 THz": {"by_the_defects": 89, "by_their_mass_alone": 54, "by_their_bonds_alone": 150, "in_the_pure_crystal": 37}, "16 THz": {"by_the_defects": 120, "by_their_mass_alone": 58, "by_their_bonds_alone": 130, "in_the_pure_crystal": 69}}}, "lowest_resonance": {"frequency_THz": 3.2}, "the_guest's_neighbours": [{"to": "4 N", "distance_Å": 1.87, "stretching_constant_eV_per_Å2": 30.0}], "B's_neighbours_in_the_pure_crystal": [{"to": "4 N", "distance_Å": 1.56, "stretching_constant_eV_per_Å2": 10.0}], "principal_stiffnesses_against_moving_that_atom_alone_eV_per_Å2": {"W": [40.5, 40.5, 40.5], "B in the pure crystal": [33.0, 33.0, 33.0]}}}, "agreement": "At 300 K, 1e20 of these defects per cm³ lower the mean conductivity by 65% in r²SCAN, 65% in HSE06 and 65% in PBEsol. So the methods agree closely on the added resistivity, whose largest value is 1.08 times the smallest. Beside that of the B that it replaces, the guest's mean stiffness is 33% higher in r²SCAN, 26% higher in HSE06 and 23% higher in PBEsol. In every method the changes of mass and of the bonds scatter about equally. The lowest resonance is at 3.7 THz in r²SCAN, 3.5 THz in HSE06 and 3.2 THz in PBEsol.", "structure": {"host": {"cell_in_Å": {"r²SCAN": {"a": 3.613}, "HSE06": {"a": 3.597}, "PBEsol": {"a": 3.607}}, "sites_in_r²SCAN": [["B", "4a", 0.0, 0.0, 0.0], ["N", "4c", 0.25, 0.25, 0.25]], "starting_structure": "a measured one from the Crystallography Open Database"}, "the_guest's_place_in_r²SCAN_as_fractions_of_the_cell": [0.0, 0.0, 0.0], "nearby_atoms_in_r²SCAN_in_Å_from_the_guest_with_x_along_a_and_y_in_the_plane_of_a_and_b": [["W", 0.0, 0.0, 0.0], ["N", 1.08, 1.08, 1.09], ["N", -1.08, -1.08, 1.08], ["N", -1.09, 1.08, -1.08], ["N", 1.08, -1.09, -1.08], ["B", 1.87, 1.87, 0.02], ["B", -1.88, -1.88, 0.02], ["B", -1.88, 0.02, -1.87], ["B", -0.02, 1.87, -1.87], ["B", 1.87, 0.02, 1.88], ["B", -0.02, -1.88, 1.88], ["B", 1.87, -1.88, -0.02], ["B", 0.02, -1.88, -1.87], ["B", 1.87, -0.02, -1.87], ["B", -1.88, 1.87, -0.02], ["B", -1.88, -0.02, 1.88], ["B", 0.02, 1.87, 1.88]]}, "notes": {"on all the methods": ["These values are for this defect alone, spread at random, with no clusters or precipitates. The higher concentrations may be far more than the crystal can dissolve.", "A charged defect comes with free carriers or with other defects that balance its charge, and their own scattering is left out, as is any heat that carriers conduct. For a shallow dopant, the free carriers can scatter more than the dopant does.", "The charge's pull on the ions is included only within the supercell. In 16 tests in r²SCAN, carrying it on to 11 Å by Coulomb's law typically raised the added resistivity by about 10% (from −4 to +21%), so it's probably a little low here, unless other charges screen that pull. The rates at the lowest frequencies typically rose by half, and at most nearly threefold, while some others fell. In 56 more tests it moved the lowest resonance by over 10% in about a tenth, and at most by a factor of two.", "Scattering by the defect's spin, or by its hopping between equivalent distortions, is left out.", "Spin–orbit coupling is left out.", "In r²SCAN, the added resistivity at 1e20 per cm³ changes by 1.4% without the finest mesh of wavevectors, by relaxation times, and by 1.6% if the second neighbours' own force constants come from the strain alone.", "In the small supercell, one k-point leaves a force of up to 0.15 eV/Å in r²SCAN on the structure that was relaxed with several. So the defect feels its periodic images strongly there, and the other methods' differences from r²SCAN are less sure.", "The pure crystal's own force constants and scattering rates were calculated once beforehand, in 86 core-hours, which the runs below leave out.", "VASP prints its BRMIX warning once in a charged cell's first, rough run, since that starts from neutral atoms' density. That one is harmless."]}, "run_times": ["r²SCAN relaxation in VASP, 2 runs (64 to 216 atoms): 282 to 742 s each on 32 vCPUs (AMD EPYC, Intel Xeon).", "r²SCAN relaxation in VASP (64 atoms): 63 s on 16 vCPUs (Intel Xeon).", "r²SCAN force constants in VASP (64 atoms): 788 s on 16 vCPUs (AMD EPYC).", "the change in the force constants, and the supercell's stability, 4 runs: 1 to 2 s each on 4 vCPUs (AMD EPYC, Intel Xeon).", "r²SCAN force constants in VASP, 2 runs (216 atoms): 1,171 to 1,604 s each on 32 vCPUs (AMD EPYC).", "the T-matrix, and the Boltzmann equation in phono3py, 3 runs: 390 to 451 s each on 16 vCPUs (AMD EPYC).", "the scattering's phase shifts, for any resonances, 3 runs: 73 to 87 s each on 16 vCPUs (AMD EPYC).", "HSE06 relaxation in VASP (64 atoms): 235 s on 16 vCPUs (Intel Xeon).", "HSE06 single point, with the orbitals' phases, in VASP (64 atoms): 109 s on 16 vCPUs (AMD EPYC).", "HSE06 force constants in VASP (64 atoms): 1,651 s on 16 vCPUs (AMD EPYC).", "PBEsol relaxation in VASP (64 atoms): 57 s on 16 vCPUs (AMD EPYC).", "PBEsol force constants in VASP (64 atoms): 416 s on 16 vCPUs (AMD EPYC)."]}